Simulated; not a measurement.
{"material": "amorphous Ge₂₄As₁₀Te₅₈Se₈", "nominal_atomic_percent": {"As": 10.0, "Ge": 24.0, "Se": 8.0, "Te": 58.0}, "how_its_cells_were_made": "A learned potential (a NEP) cooled 6 melts of about 100 atoms (starting temperature 1200 K) at 0.7 K/ps, under 0.3 GPa, and another, PET-MAD, annealed them. VASP, in r²SCAN+rVV10 without spin, then relaxed each glass's atoms and volume at 0 K. The melts were cooled under a load, which was chosen to bring six trial glasses near their measured densities. So fast a quench leaves more disorder than a real glass has, and the composition may really crystallise or unmix.", "cell": "Number 2 of 6. One cell's values scatter about the glass's.", "atoms_in_the_cell": {"As": 10, "Ge": 24, "Se": 8, "Te": 58}, "structure": {"method": "A learned potential's quench, last relaxed in r²SCAN+rVV10 by our DFT code.", "cubic_cell_side_angstrom": 14.878, "positions_angstrom": {"As": [[2.46, 6.56, 14.61], [4.65, 7.9, 11.28], [5.64, 2.18, 12.35], [13.96, 14.05, 4.7], [7.25, 14.24, 2.83], [4.38, 0.05, 12.16], [3.92, 0.1, 9.71], [2.17, 3.69, 12.07], [6.17, 12.42, 7.21], [0.52, 13.7, 6.75]], "Ge": [[13.75, 3.18, 9.95], [6.25, 14.58, 0.59], [9.23, 6.3, 2.77], [4.69, 9.6, 9.51], [2.26, 1.21, 12.6], [12.72, 5.37, 1.66], [6.03, 7.05, 7.57], [8.64, 3.21, 14.45], [5.74, 13.37, 9.41], [7.9, 7.3, 14.19], [14.29, 0.91, 7.49], [10.4, 9.98, 3.87], [14.63, 9.26, 8.35], [8.91, 2.62, 2.06], [3.36, 9.7, 7.33], [7.59, 1.33, 8.41], [11.38, 9.08, 9.92], [1.27, 4.44, 3.3], [1.81, 0.26, 3.72], [14.46, 8.34, 1.71], [13.87, 10.91, 11.91], [0.01, 13.74, 13.91], [13.36, 11.79, 2.15], [7.54, 11.78, 2.33]], "Se": [[0.87, 11.95, 2.37], [12.9, 9.84, 0.77], [12.36, 8.67, 7.77], [3.83, 12.0, 6.71], [7.87, 14.31, 9.92], [2.79, 4.19, 14.35], [13.64, 6.92, 3.42], [9.74, 7.78, 4.59]], "Te": [[7.59, 13.38, 13.6], [9.82, 10.83, 1.46], [3.99, 13.09, 0.58], [13.27, 4.92, 6.17], [1.74, 0.49, 0.23], [14.44, 4.04, 12.33], [11.55, 0.78, 13.0], [6.73, 10.35, 4.33], [9.0, 11.56, 5.41], [9.84, 5.04, 7.72], [0.02, 11.49, 9.61], [13.6, 1.75, 5.13], [1.82, 9.51, 2.43], [3.19, 2.6, 3.09], [7.22, 5.02, 13.15], [11.32, 3.36, 14.01], [9.27, 7.38, 10.18], [11.59, 12.22, 12.4], [12.24, 0.92, 9.27], [10.51, 0.55, 7.0], [11.85, 13.12, 6.23], [9.69, 0.12, 2.04], [10.72, 5.32, 11.7], [0.27, 14.81, 11.48], [2.81, 6.42, 2.36], [5.18, 2.28, 9.16], [12.79, 5.35, 8.84], [12.99, 8.43, 11.86], [12.88, 10.53, 4.49], [4.22, 3.59, 5.42], [1.3, 7.22, 9.02], [6.05, 8.0, 0.96], [0.96, 9.76, 6.12], [4.25, 7.75, 5.82], [6.7, 5.57, 2.54], [14.7, 6.8, 14.47], [1.09, 2.51, 8.73], [10.21, 6.95, 0.44], [0.87, 11.29, 13.68], [2.01, 7.84, 11.58], [14.4, 3.27, 1.82], [8.22, 1.37, 12.51], [7.32, 5.13, 6.43], [9.25, 3.36, 9.94], [1.31, 4.59, 5.94], [7.01, 9.37, 8.29], [12.56, 13.97, 0.34], [5.11, 5.88, 9.73], [4.8, 11.62, 11.1], [6.22, 11.1, 0.12], [2.59, 0.41, 6.25], [6.79, 14.85, 6.2], [10.68, 4.18, 3.4], [8.27, 9.05, 12.29], [4.0, 13.45, 3.37], [5.52, 2.11, 0.17], [10.53, 11.54, 9.93], [6.95, 2.75, 3.72]]}}, "density": {"method": "The volume that VASP's r²SCAN+rVV10 gave after the learned potential's quench.", "known_error": "It was about 4% under the measured density in 32 chalcogenide glasses and films.", "g_per_cm3": 5.31}, "thermal_conductivity": {"method": "Calculated by the harmonic theory of Allen and Feldman, in r²SCAN+rVV10 without spin, by our plane-wave PAW DFT code. That relaxed the cell's atoms again at its volume, to 0.003 eV/Å, and found its force constants by perturbation theory, at 300 eV and Γ. They were interpolated to 4×4×4 wavevectors. The long-ranged forces of the Born charges are left out in this cell, where the filled and empty levels at that k-point, which may be a defect's, lie within 0.5 eV, and the levels there are smeared by 0.05 eV. A mode's diffusivity sums its couplings to the others by the heat flux, and we gave that sum's delta function a Gaussian's standard deviation of 0.31 meV, which is four spacings of the lower half of the modes. The modes have Bose–Einstein statistics, and the structure is frozen at every temperature. Anharmonicity, the long free paths of sound waves, any electrons' heat and a film's interfaces are left out.", "known_error": "It usually reads low, and it failed its check on changes. For about 35 chalcogenide glasses and films at room temperature, it gave a median of about 0.75 of the measured value, and 0.6 to 1.15 for eight in ten. Most bulk selenides read about 0.7, as did Ge₂Sb₂Te₅, the best-measured film, while one laboratory's films and two Te-rich glasses mostly read high. It followed the changes among bulk Ge–Ga–Se glasses, but among like tellurides it did worse than assuming none. Other temperatures are unchecked, and many such glasses soften or crystallise below 600 K.", "at_300_k_w_per_m_k": 0.121, "along_x_y_and_z_at_300_k_w_per_m_k": [0.12, 0.137, 0.105], "by_temperature_w_per_m_k": {"100 K": 0.113, "150 K": 0.118, "200 K": 0.119, "250 K": 0.12, "300 K": 0.121, "400 K": 0.121, "500 K": 0.121, "600 K": 0.121}}, "run_times": ["r²SCAN+rVV10 relaxation, perturbation theory and Allen–Feldman sums in our DFT code (100 atoms): 2,770 s on 16 vCPUs (AMD EPYC)."]}